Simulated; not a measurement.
{"formula": "Bi2CuPdO6", "space_group": "P2_1/c", "property": "magnetic ground state among collinear orders", "method": {"name": "r²SCAN+U (U = 3 eV on Cu)", "program": "dft", "known_error": "It can choose the wrong order, or give one to a crystal that really has none, and on three antiferromagnets of divalent Cu in our tests, r²SCAN with a U made the strongest coupling 1.3 to 1.9 times the measured one. Its competing phases and elements may have used any of our builds. Put on one zero, their energies agreed within 0.13 meV per atom in nine of ten, but about one magnetic run in fifty ended in another state."}, "notes": ["The moments are spins alone, and a site's is that within a sphere whose radius is about 0.4 of its atom's shortest bond.", "A label such as O1 counts that element's sites, in the structure's order.", "The values with spin–orbit coupling rest on a further run, with no atom moved and the spins started along c. All the others leave it out.", "In our tests on ten oxides and oxychlorides of divalent Cu, the gap in r²SCAN with a U missed measured ones by 0.4 eV on average, and was from 1.0 too narrow to 0.4 too wide.", "Where Cu is beyond divalent, the gap and the moments can be false: r²SCAN with a U gave both to LaCuO₃, whose films are paramagnetic metals (Wang et al., arXiv:2504.07369, 2025)."], "caution": "Some of these results are doubtful; see the notes after them.", "structure": {"cell": {"a": 5.384, "b": 5.51, "c": 10.125, "beta": 122.42}, "sites": [["Bi", "4e", 0.2128, 0.0586, 0.7194], ["Cu", "2a", 0, 0, 0], ["Pd", "2d", 0.5, 0, 0.5], ["O", "4e", 0.1667, 0.1893, 0.4872], ["O", "4e", 0.216, 0.715, 0.4328], ["O", "4e", 0.3655, 0.0481, 0.2751]], "relaxed_in": "r²SCAN+U (U = 3 eV on Cu)", "starting_structure": "a calculated one from the Alexandria database"}, "values": {"magnetic_order": "antiferromagnetic", "kind_of_order_is_decided_in_this_method": true, "net_moment_μB_per_formula_unit": 0.0, "site_moments_μB": {"Cu": [0.63, -0.63], "O1": [0.06, -0.06], "O2": [0.08, -0.08]}, "with_spin_orbit": {"sizes_of_spin_moments_μB": {"Cu": 0.63}}, "without_it_on_the_same_k_points": {"sizes_of_spin_moments_μB": {"Cu": 0.63}}, "list_of_orders": [{"order": "the ground state's order (spins opposed in all of the Cu–Cu pairs at 5.38 Å, all at 5.51 Å and half at 5.74 Å)", "energy_meV_per_magnetic_atom": -9.6}, {"order": "spins opposed in all of the Cu–Cu pairs at 5.38 Å, none at 5.51 Å and all at 5.74 Å", "energy_meV_per_magnetic_atom": -8.1}, {"order": "spins opposed in all of the Cu–Cu pairs at 5.38 Å, none at 5.51 Å and half at 5.74 Å", "energy_meV_per_magnetic_atom": -7.5}, {"order": "spins opposed in all of the Cu–Cu pairs at 5.38 Å, none at 5.51 Å and none at 5.74 Å", "energy_meV_per_magnetic_atom": -7.0}, {"order": "parallel spins", "energy_meV_per_magnetic_atom": 0}]}, "ground_state": {"method": "r²SCAN+U", "program": "dft", "energy_above_hull_meV_per_atom": 63}, "notes_on_the_results": {"notes": ["By their coarse meshes of k-points, the list's energies can be several meV off.", "Spins are opposed in all of the Cu–Cu pairs at 5.38 Å and in all at 5.51 Å. The spins form alternating (1 1 −1) layers, 3.9 Å apart.", "This is the lowest state found from nine collinear starts. The list's distances and energies, per Cu, are from rougher runs with fewer k-points, on the structure relaxed from parallel spins. With the full k-points, and relaxed only where that promised a gain, this state lies 9.5 meV per Cu below parallel spins. Relaxing this order promised next to no gain, so its structure is the one to which the parallel start relaxed. The list leaves out further states, from −4.0 up.", "The electrons with a U may settle in several states, and this is the lowest that a search found in this cell.", "The ground state's band edges weren't searched for again with spin–orbit coupling, so its gap with that may be too wide."]}}